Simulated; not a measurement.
{"formula": "MgCdTe2", "space_group": "R3m", "property": "a calculation that gave no result", "of": {"calculation": "a search for hops corrected by DFT", "settings": {"ion": "Te", "by": "interstitial", "charge": 0, "directions": 1}}, "method": {"name": "a search for hops corrected by DFT, for the crystal as relaxed in r²SCAN+rVV10", "program": "UPET 0.3.1, and the DFT code"}, "notes": ["The remaining notes are on the crystal's structure and ground state.", "The gap in r²SCAN+rVV10 is typically 20 to 30% too narrow, by our tests.", "With spin–orbit coupling a gap in r²SCAN+rVV10 is usually too narrow, so it needn't be nearer the real one than the gap without."], "structure": {"cell": {"a": 4.585, "c": 22.399}, "sites": [["Mg", "3a", 0, 0, 0], ["Cd", "3a", 0, 0, 0.4986], ["Te", "3a", 0, 0, 0.3725], ["Te", "3a", 0, 0, 0.8755]], "relaxed_in": "r²SCAN+rVV10", "starting_structure": "a calculated one from the Alexandria database"}, "ground_state": {"method": "r²SCAN+rVV10", "program": "dft", "energy_above_hull_meV_per_atom": 2, "magnetic_order": "none"}, "notes_on_the_results": {"notes": ["No barrier is given for interstitial Te in a neutral cell, since one candidate hop's saddle wasn't reached or wasn't sought, and the learned potential's rough energy halfway along it leaves open that this hop gives a lower path. The search ran in the learned potential PET-MAD, in a supercell of 64 atoms that repeats every 13.0 Å, with the crystal's lattice held. The supercell is neutral, but its interstitial may pass charge to the crystal's bands, and a real one may be charged. As the potential relaxes it in this supercell, without DFT, the interstitial can rest in several forms. Form A is a pair of Te atoms 2.79 Å apart that share one Te1 site. Form B, which is 0.12 eV higher, is a pair of Te atoms 2.78 Å apart that share one Te1 site. Form C, which is 0.27 eV higher, is a pair of Te atoms 2.79 Å apart that share one Te2 site. Form D, which is 0.39 eV higher, is a pair of Te atoms 2.79 Å apart that share one Te2 site. In r²SCAN+rVV10, form A is the lowest, and form C is 0.23 eV higher and form B is 0.34 eV higher. Energies are counted from the interstitial's lowest form, and the potential's values, in the same supercell, are in brackets. Those values, all of the potential's other figures below and the lengths of the hops come from structures that the potential relaxed and DFT didn't. The interstitial's hops calculated in r²SCAN+rVV10 are one from form A to form D, in which 3 atoms move together, by 1.98, 1.58 and 1.43 Å, with its saddle at 0.37 eV (0.45); one from form C to form C, in which 3 atoms move together, by 1.80, 1.45 and 1.44 Å, at 0.37 eV (0.51); one from form A to form D, in which 3 atoms move together, by 1.61, 1.45 and 1.35 Å, at 0.42 eV (0.55); one from form B to form B, in which 3 atoms move together, by 1.80, 1.46 and 1.44 Å, at 0.65 eV (0.52). For the lowest interstitial, the form that is 0.34 eV higher, the form that is 0.23 eV higher, the saddle at 0.42 eV, the saddle at 0.37 eV and the saddle at 0.65 eV, DFT's energy is that of a structure which the potential relaxed and DFT didn't. The potential's own energies, on structures that it relaxed and DFT didn't, give 0.51 eV in this supercell. Taken as they stand, DFT's give a path along a, or along a like direction in a separate row at 0.37 eV. That figure fails a check, so it may be far off, and doesn't count as a value. For such a defect a potential can be much farther from DFT than for a simple ion in a salt. In the supercell the potential has 0.51 eV for the saddle that limits its own easiest path, and on the same structures, with no atom moved, a second potential, PET-OMat, has 0.42 eV."]}, "run_times": {"this_calculation": ["The learned potential PET-MAD, relaxations and nudged elastic bands for an interstitial's hops, then single points of the smaller cell in PET-OMat (65 atoms, at least 20 paths, minima and saddles relaxed again with 257 atoms): 47 min on 16 vCPUs (AMD EPYC).", "The learned potential PET-MAD, finite-difference Hessian to precondition DFT's steps, 7 runs (65 atoms): 59 to 71 s each on 4 vCPUs (AMD EPYC), summing to 7.6 min.", "r²SCAN+rVV10 single point, 8 runs (65 atoms, 1 k-point, spin-polarised): 38 to 60 s each on 16 vCPUs (AMD EPYC), summing to 5.9 min.", "Together these used 15 vCPU-hours."]}}